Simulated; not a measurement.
{"material": "PdCoO₂ on InP(110)", "family": "semiconductors under one contact", "design": {"semiconductor": "InP", "face": "(110)", "contact": "PdCoO2"}, "name": "PdCoO₂ on InP(110)", "semiconductor": "InP", "semiconductor_face": "(110)", "contact": "PdCoO2", "contact_structure": "delafossite", "contact_space_group": "R-3m", "spin": "none, so any magnetic order is left out", "terminating_element": null, "segregated_element": null, "method": "Periodic cells of alternating semiconductor and contact, each with two interfaces and its own orientation of the contact, which takes the strain. The learned potential PET-MAD chose each cell's endings and arrangement. Our DFT code then relaxed all but the semiconductor's middle in r²SCAN (PAW, 480 eV). A barrier joins r²SCAN's Fermi level to the bulk's HSE06 band edges through the electrostatic potential in that middle, with spin–orbit coupling in the valence edge. It and the interface energy are means of the cell's two interfaces. The interface energy is against the bulk semiconductor and the strained contact, whose strain energy is the learned potential's, at the chemical potentials given, which are in the middle of any range that is left free, and against the pure element for any added atoms. That with no reservoir has each cell at the potentials that favour it least, of those that the two crystals allow. A relaxation has settled once its forces are under 0.12 eV/Å and the next step promises under 0.03 eV, or once they are under 0.35 eV/Å and two steps have gained under 0.03 eV.", "check_against_measurements": {"summary": "The calculated electron barriers were compared with 84 published values, for cleanly laid metals and a few silicides on 16 semiconductors, and their difference between two semiconductors under one contact was 0.42 eV off (root mean square), or 0.38 eV without two partly finished cases. Diamond, SiC, GaN and ZnO were then set aside, as their barriers had been 0.6 to 1.2 eV off in separate checks of changing the contact, and on the other eleven it was 0.30 eV off, against 0.58 eV for predicting none, with barriers that were 0.16 eV too low on average, and nearly 0.4 eV on ZnS, ZnTe and CdTe. The difference between two contacts on one III–V crystal was worse than predicting none, and so was that between two nitrides or other such compounds on Si or Ge. On Ge, counting a later comparison, six of the seven contacts that were calculated under 0.35 eV measure 0.49 to 0.60. The ordered alloys, InAs, GaSb, AlSb, AlP, BP, BAs, BeTe, CdSe, the polar faces of CdS, compound contacts on any of these but Si and Ge, hole barriers, interface energies and the effect of changing the face are unchecked.", "properties": {"electron barrier": {"bar": "missed, with an error in a change of 0.42 eV, against a bar of 0.40 and 1.50 for predicting no change, once two partly finished cases are counted", "least_change_taken_as_resolved": "0.45 eV"}}, "failed": {"a barrier's change between two contacts on one III–V crystal": "an error in a change of 0.22 eV, against a bar of 0.40 and 0.17 for predicting no change", "a barrier's change between two nitrides or other such compounds on Si or Ge": "an error in a change of 0.36 eV, against a bar of 0.40 and 0.26 for predicting no change"}}, "notes": ["every interface is clean and at 0 K; the search lets the outer 3 to 4 Å of each crystal mix, which for a reactive metal can take up most or all of the contact, as that may be only 11 Å thick", "the search is short and can miss the lowest arrangement, and the barriers have no image lowering or band bending", "the k-mesh is shifted to leave out the zone's centre, so states at a band's very edge aren't sampled; a negative barrier means that the Fermi level lies in the band, and its size is rough", "VASP supplied the band edges' small steps from the k-mesh to the true extrema, and the spin–orbit shift"], "caution": "Some of these results are doubtful; see the notes after them.", "electron_barrier_eV": 0.54, "hole_barrier_eV": 0.8, "hse06_band_gap_eV": 1.34, "interface_energy_J_per_m2": -1.72, "interface_energy_with_no_reservoir_J_per_m2": 0.61, "values_are": "means over the cells", "cells_without_a_result": 0, "barrier_standard_error_eV": 0.3, "barrier_standard_error_is": "from the difference between a cell's two interfaces", "chemical_potentials_against_the_elements_eV": {"In": -0.38, "P": -0.38, "Pd": -1.44, "Co": -1.44, "O": -0.72}, "cells": [{"contact_face": "(0001)", "contact_strains_percent": [1.8, -4.5], "area_angstrom2": 73.9, "formula": "Co33In39O70P37Pd22", "electron_barrier_eV": 0.32, "hole_barrier_eV": 1.01, "interface_energy_J_per_m2": -1.8, "rough_electron_barriers_at_the_semiconductors_upper_and_lower_faces_from_the_field_in_its_middle_eV": [0.4, 0.25], "k_mesh": [4, 4, 1], "largest_force_eV_per_angstrom": 0.059, "relaxation_settled": true, "thickest_mixed_layer_angstrom": 2.5, "contact_atoms": 125, "contact_atoms_over_3.6_angstrom_from_the_semiconductors": 81, "structure_from_the_learned_potential": {"lattice_angstrom": [[4.174, 5.904, 0.0], [-8.349, 5.904, 0.0], [-2.63, -2.201, 42.539]], "species": ["O", "O", "O", "O", "O", "O", "O", "O", "O", "O", "O", "Co", "Co", "Co", "Co", "Co", "Co", "Co", "Co", "Co", "Co", "Co", "O", "O", "O", "O", "O", "O", "O", "O", "O", "O", "O", "In", "In", "P", "In", "P", "O", "In", "In", "In", "P", "P", "P", "O", "In", "P", "P", "In", "P", "In", "In", "In", "In", "P", "P", "P", "In", "In", "In", "P", "P", "P", "In", "In", "In", "P", "P", "P", "In", "In", "In", "P", "P", "P", "In", "In", "In", "P", "P", "P", "In", "In", "In", "P", "P", "P", "In", "In", "P", "P", "P", "In", "P", "P", "In", "In", "In", "P", "In", "P", "P", "In", "P", "In", "O", "O", "In", "P", "In", "P", "In", "O", "O", "O", "O", "O", "O", "O", "O", "O", "O", "O", "Co", "Co", "Co", "Co", "Co", "Co", "Co", "Co", "Co", "Co", "Co", "O", "O", "O", "O", "O", "O", "O", "O", "O", "O", "O", "Pd", "Pd", "Pd", "Pd", "Pd", "Pd", "Pd", "Pd", "Pd", "Pd", "Pd", "O", "O", "O", "O", "O", "O", "O", "O", "O", "O", "O", "Co", "Co", "Co", "Co", "Co", "Co", "Co", "Co", "Co", "Co", "Co", "O", "O", "O", "O", "O", "O", "O", "O", "O", "O", "O", "Pd", "Pd", "Pd", "Pd", "Pd", "Pd", "Pd", "Pd", "Pd", "Pd", "Pd"], "cartesian_positions_angstrom": [[-4.127, 8.381, -15.355], [-6.45, 6.761, -15.352], [-3.773, 5.657, -15.336], [-4.541, 11.057, -15.351], [1.529, 3.518, -15.334], [1.156, 6.229, -15.324], [-1.494, 7.315, -15.308], [-1.119, 4.585, -15.309], [-0.747, 1.936, -15.308], [-1.862, 9.995, -15.296], [-3.403, 3.0, -15.269], [-4.798, 6.92, -14.432], [2.786, 6.369, -14.397], [-5.179, 9.587, -14.394], [-7.091, 5.314, -14.37], [-2.189, 5.836, -14.353], [0.502, 4.748, -14.357], [0.082, 7.464, -14.331], [0.87, 2.097, -14.338], [-2.522, 8.544, -14.317], [-1.761, 3.184, -14.301], [-4.42, 4.226, -14.286], [-3.207, 7.088, -13.446], [-0.557, 5.976, -13.4], [-5.821, 8.134, -13.412], [2.176, 4.902, -13.393], [-2.79, 4.412, -13.355], [-0.144, 3.338, -13.364], [-0.915, 8.678, -13.348], [-5.495, 5.529, -13.352], [0.226, 0.606, -13.349], [-3.627, 9.825, -13.328], [1.744, 7.583, -13.215], [3.599, 5.272, -11.761], [-5.537, 6.841, -11.65], [1.727, 7.139, -11.605], [-0.582, 5.87, -11.332], [-3.048, 6.465, -10.816], [-5.556, 4.862, -10.142], [-1.782, 2.613, -9.556], [-2.437, 8.7, -9.546], [-6.336, 8.565, -9.559], [-4.157, 5.02, -9.445], [0.038, 4.303, -9.438], [-4.399, 10.25, -9.444], [-3.622, 3.575, -9.381], [-0.009, 5.849, -7.338], [2.099, 7.299, -7.331], [-2.014, 7.459, -7.322], [-4.184, 11.753, -7.315], [-6.334, 7.392, -7.291], [-4.176, 6.065, -7.144], [-2.087, 8.855, -5.218], [-6.262, 8.855, -5.218], [-2.087, 2.952, -5.218], [-4.174, 4.428, -5.218], [-4.174, 10.331, -5.218], [0.0, 4.428, -5.218], [-4.174, 5.904, -3.131], [-4.174, 11.807, -3.131], [0.0, 5.904, -3.131], [-2.087, 7.38, -3.131], [-6.262, 7.38, -3.131], [2.087, 7.38, -3.131], [-2.087, 8.855, -1.044], [-6.262, 8.855, -1.044], [-2.087, 2.952, -1.044], [-4.174, 4.428, -1.044], [-4.174, 10.331, -1.044], [0.0, 4.428, -1.044], [-4.174, 5.904, 1.044], [-8.349, 5.904, 1.044], [0.0, 5.904, 1.044], [-2.087, 7.38, 1.044], [-6.262, 7.38, 1.044], [2.087, 7.38, 1.044], [-2.087, 8.855, 3.131], [-6.262, 8.855, 3.131], [-2.087, 2.952, 3.131], [-4.174, 4.428, 3.131], [-4.174, 10.331, 3.131], [0.0, 4.428, 3.131], [-4.174, 5.904, 5.218], [-8.349, 5.904, 5.218], [0.0, 5.904, 5.218], [-2.087, 7.38, 5.218], [-6.262, 7.38, 5.218], [2.087, 7.38, 5.218], [2.093, 3.016, 7.218], [-2.109, 8.868, 7.283], [-4.165, 4.388, 7.305], [-0.019, 4.427, 7.324], [-4.169, 10.379, 7.333], [-2.085, 2.9, 7.352], [-6.21, 7.322, 9.227], [-2.149, 7.424, 9.371], [-0.02, 0.083, 9.403], [-4.114, 5.827, 9.399], [-0.1, 5.915, 9.402], [2.043, 7.366, 9.515], [-5.736, 8.989, 10.96], [-4.125, 4.263, 11.452], [-3.801, 10.48, 11.509], [-2.036, 8.608, 11.654], [-0.296, 4.738, 11.668], [-1.993, 2.875, 11.71], [1.203, 4.267, 11.979], [-5.441, 8.44, 13.014], [-0.987, 6.673, 13.398], [1.598, 7.037, 13.551], [3.174, 4.946, 13.614], [-6.161, 7.226, 13.682], [-4.288, 5.312, 13.724], [1.568, 7.204, 15.223], [-6.094, 7.611, 15.272], [-3.118, 3.965, 15.282], [-0.78, 5.566, 15.274], [-1.152, 8.16, 15.309], [-0.384, 2.828, 15.306], [1.936, 4.442, 15.322], [-3.439, 6.548, 15.348], [-3.837, 9.286, 15.349], [-0.02, 0.098, 15.332], [-5.674, 4.942, 15.379], [-1.427, 4.074, 16.24], [0.448, 8.386, 16.282], [-2.199, 9.396, 16.299], [1.2, 2.997, 16.286], [0.861, 5.689, 16.285], [-1.016, 1.4, 16.288], [-4.458, 7.818, 16.322], [-1.802, 6.74, 16.333], [-6.746, 6.169, 16.348], [-4.834, 10.487, 16.392], [-4.08, 5.127, 16.424], [0.203, 4.244, 17.222], [-2.071, 2.641, 17.237], [-0.162, 6.914, 17.263], [0.562, 1.537, 17.267], [-2.87, 7.966, 17.287], [-4.746, 3.639, 17.305], [2.456, 5.858, 17.288], [-5.512, 9.027, 17.298], [-2.438, 5.287, 17.309], [-3.197, 10.646, 17.315], [-5.139, 6.376, 17.329], [0.571, 1.542, 19.274], [0.21, 4.232, 19.253], [-2.441, 5.296, 19.297], [-5.117, 6.369, 19.313], [2.469, 5.846, 19.279], [-0.167, 6.908, 19.275], [-2.85, 7.974, 19.292], [-5.494, 9.047, 19.289], [-2.068, 2.628, 19.255], [-4.727, 3.664, 19.3], [-3.198, 10.661, 19.304], [0.591, 1.546, 21.267], [0.207, 4.234, 21.259], [-2.45, 5.305, 21.293], [-5.097, 6.372, 21.298], [2.486, 5.842, 21.272], [-0.173, 6.913, 21.276], [-2.827, 7.98, 21.29], [-5.481, 9.061, 21.281], [-2.072, 2.622, 21.262], [-4.724, 3.69, 21.292], [-3.204, 10.666, 21.289], [-0.071, 0.097, 22.245], [-0.451, 2.781, 22.235], [-3.105, 3.85, 22.257], [-5.761, 4.922, 22.262], [1.826, 4.391, 22.242], [-0.828, 5.462, 22.253], [-3.484, 6.534, 22.272], [-6.141, 7.609, 22.252], [1.448, 7.074, 22.245], [-1.208, 8.141, 22.261], [-3.866, 9.216, 22.257], [-4.904, 10.455, 23.215], [-1.105, 1.334, 23.213], [0.415, 8.303, 23.231], [-2.245, 9.376, 23.229], [1.166, 2.941, 23.209], [-1.481, 4.009, 23.221], [-4.14, 5.08, 23.24], [-6.801, 6.16, 23.218], [0.794, 5.624, 23.223], [-1.859, 6.691, 23.246], [-4.525, 7.771, 23.238], [1.17, 2.947, 25.197], [0.798, 5.627, 25.225], [-1.859, 6.697, 25.253], [-4.509, 7.78, 25.242], [-1.105, 1.326, 25.209], [0.421, 8.294, 25.228], [-2.23, 9.372, 25.22], [-4.902, 10.457, 25.206], [-1.476, 4.016, 25.22], [-4.124, 5.096, 25.234], [-6.78, 6.166, 25.206]]}, "structure_relaxed_in_r2scan": {"lattice_angstrom": [[4.174, 5.904, 0.0], [-8.349, 5.904, 0.0], [-2.604, -2.197, 42.615]], "species": ["O", "O", "O", "O", "O", "O", "O", "O", "O", "O", "O", "Co", "Co", "Co", "Co", "Co", "Co", "Co", "Co", "Co", "Co", "Co", "O", "O", "O", "O", "O", "O", "O", "O", "O", "O", "O", "In", "In", "P", "In", "P", "O", "In", "In", "In", "P", "P", "P", "O", "In", "P", "P", "In", "P", "In", "In", "In", "In", "P", "P", "P", "In", "In", "In", "P", "P", "P", "In", "In", "In", "P", "P", "P", "In", "In", "In", "P", "P", "P", "In", "In", "In", "P", "P", "P", "In", "In", "In", "P", "P", "P", "In", "In", "P", "P", "P", "In", "P", "P", "In", "In", "In", "P", "In", "P", "P", "In", "P", "In", "O", "O", "In", "P", "In", "P", "In", "O", "O", "O", "O", "O", "O", "O", "O", "O", "O", "O", "Co", "Co", "Co", "Co", "Co", "Co", "Co", "Co", "Co", "Co", "Co", "O", "O", "O", "O", "O", "O", "O", "O", "O", "O", "O", "Pd", "Pd", "Pd", "Pd", "Pd", "Pd", "Pd", "Pd", "Pd", "Pd", "Pd", "O", "O", "O", "O", "O", "O", "O", "O", "O", "O", "O", "Co", "Co", "Co", "Co", "Co", "Co", "Co", "Co", "Co", "Co", "Co", "O", "O", "O", "O", "O", "O", "O", "O", "O", "O", "O", "Pd", "Pd", "Pd", "Pd", "Pd", "Pd", "Pd", "Pd", "Pd", "Pd", "Pd"], "cartesian_positions_angstrom": [[-4.147, 8.384, -15.4], [-6.472, 6.769, -15.388], [-3.796, 5.67, -15.379], [-4.561, 11.065, -15.395], [1.507, 3.522, -15.381], [1.142, 6.24, -15.362], [-1.515, 7.326, -15.361], [-1.14, 4.591, -15.364], [-0.763, 1.941, -15.345], [-1.884, 10.006, -15.343], [-3.423, 3.008, -15.316], [-4.814, 6.932, -14.468], [2.769, 6.377, -14.426], [-5.198, 9.594, -14.442], [-7.11, 5.324, -14.405], [-2.208, 5.845, -14.408], [0.481, 4.755, -14.406], [0.062, 7.479, -14.372], [0.853, 2.106, -14.373], [-2.539, 8.547, -14.369], [-1.781, 3.194, -14.34], [-4.436, 4.233, -14.331], [-3.224, 7.099, -13.47], [-0.578, 5.984, -13.44], [-5.838, 8.145, -13.428], [2.157, 4.899, -13.432], [-2.804, 4.421, -13.392], [-0.164, 3.354, -13.39], [-0.937, 8.686, -13.38], [-5.516, 5.538, -13.379], [0.206, 0.611, -13.371], [-3.658, 9.835, -13.357], [1.727, 7.589, -13.228], [3.577, 5.241, -11.801], [-5.484, 6.856, -11.682], [1.713, 7.101, -11.622], [-0.584, 5.813, -11.38], [-3.033, 6.44, -10.806], [-5.516, 4.831, -10.134], [-1.793, 2.594, -9.596], [-2.44, 8.691, -9.559], [-6.34, 8.553, -9.582], [-4.144, 5.014, -9.408], [0.031, 4.294, -9.447], [-4.394, 10.254, -9.462], [-3.596, 3.583, -9.288], [-0.005, 5.834, -7.353], [2.101, 7.302, -7.34], [-2.008, 7.466, -7.32], [-4.186, 11.743, -7.329], [-6.338, 7.397, -7.281], [-4.18, 6.086, -7.128], [-2.087, 8.855, -5.218], [-6.262, 8.855, -5.218], [-2.087, 2.952, -5.218], [-4.174, 4.428, -5.218], [-4.174, 10.331, -5.218], [0.0, 4.428, -5.218], [-4.174, 5.904, -3.131], [-4.174, 11.807, -3.131], [0.0, 5.904, -3.131], [-2.087, 7.38, -3.131], [-6.262, 7.38, -3.131], [2.087, 7.38, -3.131], [-2.087, 8.855, -1.044], [-6.262, 8.855, -1.044], [-2.087, 2.952, -1.044], [-4.174, 4.428, -1.044], [-4.174, 10.331, -1.044], [0.0, 4.428, -1.044], [-4.174, 5.904, 1.044], [-8.349, 5.904, 1.044], [0.0, 5.904, 1.044], [-2.087, 7.38, 1.044], [-6.262, 7.38, 1.044], [2.087, 7.38, 1.044], [-2.087, 8.855, 3.131], [-6.262, 8.855, 3.131], [-2.087, 2.952, 3.131], [-4.174, 4.428, 3.131], [-4.174, 10.331, 3.131], [0.0, 4.428, 3.131], [-4.174, 5.904, 5.218], [-8.349, 5.904, 5.218], [0.0, 5.904, 5.218], [-2.087, 7.38, 5.218], [-6.262, 7.38, 5.218], [2.087, 7.38, 5.218], [2.128, 3.014, 7.234], [-2.091, 8.879, 7.284], [-4.142, 4.391, 7.293], [-0.005, 4.408, 7.308], [-4.146, 10.394, 7.328], [-2.073, 2.877, 7.385], [-6.178, 7.334, 9.242], [-2.128, 7.428, 9.341], [0.008, 0.091, 9.418], [-4.087, 5.813, 9.408], [-0.108, 5.897, 9.392], [2.05, 7.343, 9.541], [-5.649, 8.978, 10.982], [-4.037, 4.268, 11.468], [-3.738, 10.497, 11.501], [-1.96, 8.616, 11.641], [-0.277, 4.699, 11.648], [-1.943, 2.812, 11.788], [1.251, 4.3, 11.89], [-5.388, 8.521, 13.065], [-0.958, 6.646, 13.384], [1.606, 6.953, 13.56], [3.186, 4.877, 13.622], [-6.27, 7.33, 13.647], [-4.437, 5.462, 13.656], [1.544, 7.186, 15.232], [-6.132, 7.626, 15.276], [-3.128, 3.949, 15.298], [-0.804, 5.555, 15.288], [-1.173, 8.156, 15.312], [-0.411, 2.827, 15.324], [1.908, 4.433, 15.344], [-3.462, 6.551, 15.332], [-3.861, 9.295, 15.358], [-0.047, 0.089, 15.349], [-5.709, 4.936, 15.37], [-1.457, 4.066, 16.264], [0.428, 8.383, 16.289], [-2.22, 9.396, 16.315], [1.174, 2.992, 16.309], [0.834, 5.678, 16.304], [-1.038, 1.397, 16.308], [-4.481, 7.817, 16.323], [-1.824, 6.74, 16.341], [-6.77, 6.166, 16.349], [-4.859, 10.484, 16.41], [-4.102, 5.121, 16.399], [0.174, 4.243, 17.262], [-2.097, 2.632, 17.259], [-0.187, 6.912, 17.279], [0.545, 1.53, 17.29], [-2.885, 7.962, 17.302], [-4.765, 3.646, 17.311], [2.427, 5.853, 17.306], [-5.534, 9.016, 17.314], [-2.472, 5.287, 17.312], [-3.217, 10.645, 17.33], [-5.158, 6.372, 17.32], [0.558, 1.541, 19.291], [0.192, 4.236, 19.276], [-2.464, 5.299, 19.302], [-5.134, 6.371, 19.31], [2.448, 5.844, 19.296], [-0.183, 6.91, 19.286], [-2.862, 7.977, 19.301], [-5.508, 9.046, 19.303], [-2.083, 2.628, 19.271], [-4.743, 3.67, 19.304], [-3.216, 10.664, 19.315], [0.58, 1.549, 21.289], [0.199, 4.236, 21.284], [-2.456, 5.308, 21.304], [-5.107, 6.378, 21.307], [2.476, 5.844, 21.295], [-0.181, 6.916, 21.294], [-2.835, 7.985, 21.305], [-5.49, 9.065, 21.301], [-2.079, 2.623, 21.283], [-4.732, 3.693, 21.302], [-3.214, 10.67, 21.305], [-0.077, 0.1, 22.269], [-0.458, 2.785, 22.262], [-3.11, 3.855, 22.275], [-5.766, 4.928, 22.278], [1.821, 4.395, 22.27], [-0.835, 5.467, 22.276], [-3.489, 6.539, 22.287], [-6.146, 7.613, 22.273], [1.441, 7.078, 22.27], [-1.214, 8.147, 22.28], [-3.871, 9.221, 22.279], [-4.908, 10.459, 23.246], [-1.111, 1.337, 23.242], [0.409, 8.31, 23.252], [-2.249, 9.382, 23.253], [1.162, 2.944, 23.239], [-1.489, 4.015, 23.249], [-4.145, 5.086, 23.258], [-6.805, 6.164, 23.242], [0.786, 5.628, 23.254], [-1.866, 6.698, 23.269], [-4.529, 7.774, 23.262], [1.169, 2.955, 25.234], [0.798, 5.634, 25.263], [-1.864, 6.708, 25.284], [-4.512, 7.79, 25.272], [-1.109, 1.332, 25.242], [0.42, 8.304, 25.257], [-2.232, 9.386, 25.252], [-4.905, 10.466, 25.244], [-1.472, 4.026, 25.257], [-4.125, 5.109, 25.261], [-6.782, 6.175, 25.237]]}}, {"contact_face": "(0001)", "contact_strains_percent": [1.8, -4.5], "area_angstrom2": 73.9, "formula": "Co33In39O69P37Pd22", "electron_barrier_eV": 0.59, "hole_barrier_eV": 0.74, "interface_energy_J_per_m2": -1.67, "rough_electron_barriers_at_the_semiconductors_upper_and_lower_faces_from_the_field_in_its_middle_eV": [1.2, -0.01], "k_mesh": [4, 4, 1], "largest_force_eV_per_angstrom": 0.054, "relaxation_settled": true, "thickest_mixed_layer_angstrom": 0.9, "contact_atoms": 124, "contact_atoms_over_3.6_angstrom_from_the_semiconductors": 82, "structure_from_the_learned_potential": {"lattice_angstrom": [[4.174, 5.904, 0.0], [-8.349, 5.904, 0.0], [-4.286, 0.947, 42.391]], "species": ["O", "O", "O", "O", "O", "O", "O", "O", "O", "O", "O", "Co", "Co", "Co", "Co", "Co", "Co", "Co", "Co", "Co", "Co", "Co", "O", "O", "O", "O", "O", "O", "O", "O", "O", "O", "O", "In", "P", "P", "P", "In", "In", "O", "O", "In", "P", "In", "P", "In", "P", "P", "In", "P", "P", "In", "In", "In", "In", "In", "P", "P", "P", "In", "In", "In", "P", "P", "P", "In", "In", "In", "P", "P", "P", "In", "In", "In", "P", "P", "P", "In", "In", "In", "P", "P", "P", "In", "In", "In", "P", "P", "P", "In", "P", "In", "P", "P", "In", "P", "P", "In", "In", "In", "P", "In", "P", "P", "In", "P", "In", "O", "P", "In", "In", "In", "O", "O", "O", "O", "O", "O", "O", "O", "O", "O", "O", "Co", "Co", "Co", "Co", "Co", "Co", "Co", "Co", "Co", "Co", "Co", "O", "O", "O", "O", "O", "O", "O", "O", "O", "O", "O", "Pd", "Pd", "Pd", "Pd", "Pd", "Pd", "Pd", "Pd", "Pd", "Pd", "Pd", "O", "O", "O", "O", "O", "O", "O", "O", "O", "O", "O", "Co", "Co", "Co", "Co", "Co", "Co", "Co", "Co", "Co", "Co", "Co", "O", "O", "O", "O", "O", "O", "O", "O", "O", "O", "O", "Pd", "Pd", "Pd", "Pd", "Pd", "Pd", "Pd", "Pd", "Pd", "Pd", "Pd"], "cartesian_positions_angstrom": [[3.05, 5.146, -15.328], [1.166, 7.318, -15.312], [-6.781, 5.694, -15.298], [0.372, 4.561, -15.304], [-1.521, 6.757, -15.287], [-0.375, 1.931, -15.286], [-4.888, 3.555, -15.265], [-3.386, 8.886, -15.269], [-6.021, 8.352, -15.275], [-4.125, 6.238, -15.226], [-2.252, 4.096, -15.228], [0.006, 6.19, -14.4], [2.658, 6.691, -14.362], [-7.226, 7.296, -14.335], [-3.771, 10.473, -14.338], [-5.301, 5.115, -14.308], [1.911, 4.019, -14.323], [-1.855, 8.367, -14.304], [-3.405, 2.962, -14.287], [-2.62, 5.647, -14.271], [-4.546, 7.864, -14.275], [-0.723, 3.504, -14.269], [-0.02, 0.228, -13.417], [1.498, 5.583, -13.399], [-0.346, 7.744, -13.38], [-4.934, 9.439, -13.354], [-2.262, 9.947, -13.347], [0.768, 2.939, -13.341], [-3.808, 4.538, -13.277], [-1.068, 5.104, -13.269], [-5.773, 6.805, -13.201], [-2.944, 7.27, -13.189], [-1.912, 2.317, -13.156], [0.239, 5.865, -11.608], [-2.784, 7.094, -11.562], [-2.051, 1.774, -11.559], [-6.082, 6.797, -11.534], [-0.119, 0.109, -11.31], [-4.235, 5.077, -11.286], [-1.356, 7.139, -10.989], [-3.455, 8.306, -10.913], [-6.124, 8.742, -9.692], [0.178, 4.428, -9.501], [-1.925, 3.05, -9.351], [-4.3, 10.463, -9.258], [-2.295, 8.905, -9.184], [-4.198, 4.115, -9.065], [-6.262, 7.444, -7.401], [0.055, 5.885, -7.352], [-2.068, 1.514, -7.316], [-2.115, 7.274, -7.268], [-4.251, 5.917, -7.253], [-0.001, 0.095, -7.204], [-2.087, 8.855, -5.218], [-6.262, 8.855, -5.218], [-2.087, 2.952, -5.218], [-4.174, 4.428, -5.218], [-4.174, 10.331, -5.218], [0.0, 4.428, -5.218], [-4.174, 5.904, -3.131], [-4.174, 11.807, -3.131], [0.0, 5.904, -3.131], [-2.087, 7.38, -3.131], [-6.262, 7.38, -3.131], [2.087, 7.38, -3.131], [-2.087, 8.855, -1.044], [-6.262, 8.855, -1.044], [-2.087, 2.952, -1.044], [-4.174, 4.428, -1.044], [-4.174, 10.331, -1.044], [0.0, 4.428, -1.044], [-4.174, 5.904, 1.044], [-8.349, 5.904, 1.044], [0.0, 5.904, 1.044], [-2.087, 7.38, 1.044], [-6.262, 7.38, 1.044], [2.087, 7.38, 1.044], [-2.087, 8.855, 3.131], [-6.262, 8.855, 3.131], [-2.087, 2.952, 3.131], [-4.174, 4.428, 3.131], [-4.174, 10.331, 3.131], [0.0, 4.428, 3.131], [-4.174, 5.904, 5.218], [-8.349, 5.904, 5.218], [0.0, 5.904, 5.218], [-2.087, 7.38, 5.218], [-6.262, 7.38, 5.218], [2.087, 7.38, 5.218], [-2.106, 8.862, 7.284], [-4.189, 4.414, 7.292], [-6.258, 8.857, 7.298], [0.024, 4.435, 7.313], [-4.192, 10.354, 7.321], [-2.086, 2.962, 7.34], [-2.079, 7.212, 9.23], [-6.27, 7.347, 9.331], [-0.085, 0.087, 9.399], [0.115, 5.942, 9.399], [-4.222, 5.793, 9.461], [-2.093, 1.652, 9.543], [-1.976, 8.836, 11.099], [-4.168, 10.174, 11.314], [0.029, 4.46, 11.484], [-6.3, 8.671, 11.523], [-4.371, 4.632, 11.703], [-2.258, 3.268, 11.724], [-3.783, 10.76, 12.739], [-1.547, 1.515, 13.471], [-7.117, 6.749, 13.484], [0.582, 5.758, 13.563], [-3.019, 8.321, 13.64], [-1.59, 1.889, 15.115], [-0.769, 4.632, 15.164], [-5.438, 6.208, 15.188], [-0.037, 7.192, 15.182], [-3.48, 4.044, 15.195], [-4.553, 8.829, 15.222], [1.812, 5.107, 15.234], [-2.719, 6.774, 15.239], [1.085, 2.387, 15.242], [-7.985, 5.711, 15.252], [-1.981, 9.396, 15.256], [-3.878, 5.612, 16.141], [-1.983, 3.525, 16.14], [-0.43, 8.848, 16.158], [-4.982, 10.451, 16.18], [-5.746, 7.762, 16.207], [-1.203, 6.166, 16.198], [0.689, 4.002, 16.21], [-6.518, 5.096, 16.222], [1.452, 6.684, 16.239], [-0.056, 1.33, 16.253], [-3.094, 8.305, 16.32], [-2.367, 5.056, 17.129], [-3.094, 2.399, 17.137], [-4.996, 4.5, 17.145], [2.221, 3.454, 17.166], [-0.479, 2.924, 17.168], [0.305, 5.593, 17.178], [2.96, 6.117, 17.188], [-6.907, 6.686, 17.2], [-4.261, 7.172, 17.196], [-3.504, 9.914, 17.208], [-1.556, 7.735, 17.201], [-2.352, 5.058, 19.143], [-3.1, 2.389, 19.147], [0.31, 5.603, 19.172], [-4.251, 7.197, 19.179], [-5.002, 4.516, 19.153], [-1.577, 7.744, 19.179], [2.21, 3.456, 19.167], [-6.908, 6.684, 19.191], [-3.494, 9.907, 19.192], [-0.455, 2.924, 19.165], [2.965, 6.131, 19.183], [-2.345, 5.07, 21.147], [-3.1, 2.384, 21.151], [0.313, 5.605, 21.164], [-4.249, 7.217, 21.172], [-5.007, 4.534, 21.159], [-1.589, 7.758, 21.169], [2.205, 3.456, 21.171], [-6.904, 6.679, 21.184], [-3.486, 9.903, 21.184], [-0.446, 2.92, 21.167], [2.971, 6.141, 21.177], [-0.84, 4.502, 22.132], [-1.597, 1.819, 22.141], [1.816, 5.038, 22.144], [-2.737, 6.648, 22.131], [-3.494, 3.966, 22.126], [-0.078, 7.187, 22.131], [-4.637, 8.795, 22.145], [-5.395, 6.11, 22.146], [-1.976, 9.334, 22.145], [1.056, 2.356, 22.15], [-3.876, 11.48, 22.16], [0.666, 3.941, 23.116], [-0.094, 1.257, 23.134], [-5.027, 10.374, 23.124], [-1.227, 6.085, 23.095], [-1.989, 3.402, 23.107], [1.427, 6.621, 23.108], [-3.125, 8.226, 23.106], [-3.88, 5.543, 23.102], [-0.462, 8.766, 23.105], [-5.781, 7.691, 23.118], [-6.539, 5.009, 23.132], [-3.895, 5.524, 25.095], [-0.466, 8.772, 25.1], [-1.234, 6.095, 25.082], [-5.789, 7.696, 25.109], [-6.543, 5.029, 25.138], [-3.126, 8.246, 25.091], [0.67, 3.936, 25.113], [-0.08, 1.264, 25.142], [-5.018, 10.388, 25.116], [-1.971, 3.396, 25.104], [1.442, 6.624, 25.102]]}, "structure_relaxed_in_r2scan": {"lattice_angstrom": [[4.174, 5.904, 0.0], [-8.349, 5.904, 0.0], [-4.284, 0.963, 42.418]], "species": ["O", "O", "O", "O", "O", "O", "O", "O", "O", "O", "O", "Co", "Co", "Co", "Co", "Co", "Co", "Co", "Co", "Co", "Co", "Co", "O", "O", "O", "O", "O", "O", "O", "O", "O", "O", "O", "In", "P", "P", "P", "In", "In", "O", "O", "In", "P", "In", "P", "In", "P", "P", "In", "P", "P", "In", "In", "In", "In", "In", "P", "P", "P", "In", "In", "In", "P", "P", "P", "In", "In", "In", "P", "P", "P", "In", "In", "In", "P", "P", "P", "In", "In", "In", "P", "P", "P", "In", "In", "In", "P", "P", "P", "In", "P", "In", "P", "P", "In", "P", "P", "In", "In", "In", "P", "In", "P", "P", "In", "P", "In", "O", "P", "In", "In", "In", "O", "O", "O", "O", "O", "O", "O", "O", "O", "O", "O", "Co", "Co", "Co", "Co", "Co", "Co", "Co", "Co", "Co", "Co", "Co", "O", "O", "O", "O", "O", "O", "O", "O", "O", "O", "O", "Pd", "Pd", "Pd", "Pd", "Pd", "Pd", "Pd", "Pd", "Pd", "Pd", "Pd", "O", "O", "O", "O", "O", "O", "O", "O", "O", "O", "O", "Co", "Co", "Co", "Co", "Co", "Co", "Co", "Co", "Co", "Co", "Co", "O", "O", "O", "O", "O", "O", "O", "O", "O", "O", "O", "Pd", "Pd", "Pd", "Pd", "Pd", "Pd", "Pd", "Pd", "Pd", "Pd", "Pd"], "cartesian_positions_angstrom": [[3.05, 5.148, -15.337], [1.168, 7.321, -15.315], [-6.774, 5.696, -15.296], [0.371, 4.562, -15.319], [-1.52, 6.757, -15.287], [-0.376, 1.933, -15.292], [-4.888, 3.555, -15.28], [-3.383, 8.888, -15.279], [-6.019, 8.351, -15.286], [-4.124, 6.248, -15.219], [-2.254, 4.096, -15.234], [0.01, 6.19, -14.402], [2.66, 6.694, -14.365], [-7.22, 7.3, -14.335], [-3.769, 10.474, -14.348], [-5.299, 5.115, -14.31], [1.912, 4.021, -14.341], [-1.852, 8.371, -14.309], [-3.408, 2.962, -14.291], [-2.615, 5.651, -14.268], [-4.544, 7.876, -14.271], [-0.719, 3.506, -14.273], [-0.021, 0.229, -13.409], [1.499, 5.582, -13.391], [-0.342, 7.744, -13.374], [-4.936, 9.444, -13.348], [-2.256, 9.947, -13.339], [0.774, 2.944, -13.34], [-3.805, 4.538, -13.269], [-1.063, 5.103, -13.268], [-5.77, 6.825, -13.176], [-2.935, 7.271, -13.171], [-1.905, 2.322, -13.137], [0.227, 5.896, -11.618], [-2.806, 7.086, -11.551], [-2.056, 1.756, -11.55], [-6.111, 6.811, -11.504], [-0.123, 0.115, -11.293], [-4.283, 5.082, -11.284], [-1.374, 7.139, -10.981], [-3.466, 8.303, -10.9], [-6.109, 8.737, -9.676], [0.199, 4.442, -9.514], [-1.911, 3.077, -9.363], [-4.286, 10.461, -9.246], [-2.29, 8.892, -9.182], [-4.204, 4.107, -9.063], [-6.266, 7.438, -7.407], [0.065, 5.874, -7.356], [-2.07, 1.528, -7.336], [-2.111, 7.271, -7.267], [-4.25, 5.917, -7.249], [-0.011, 0.094, -7.191], [-2.087, 8.855, -5.218], [-6.262, 8.855, -5.218], [-2.087, 2.952, -5.218], [-4.174, 4.428, -5.218], [-4.174, 10.331, -5.218], [0.0, 4.428, -5.218], [-4.174, 5.904, -3.131], [-4.174, 11.807, -3.131], [0.0, 5.904, -3.131], [-2.087, 7.38, -3.131], [-6.262, 7.38, -3.131], [2.087, 7.38, -3.131], [-2.087, 8.855, -1.044], [-6.262, 8.855, -1.044], [-2.087, 2.952, -1.044], [-4.174, 4.428, -1.044], [-4.174, 10.331, -1.044], [0.0, 4.428, -1.044], [-4.174, 5.904, 1.044], [-8.349, 5.904, 1.044], [0.0, 5.904, 1.044], [-2.087, 7.38, 1.044], [-6.262, 7.38, 1.044], [2.087, 7.38, 1.044], [-2.087, 8.855, 3.131], [-6.262, 8.855, 3.131], [-2.087, 2.952, 3.131], [-4.174, 4.428, 3.131], [-4.174, 10.331, 3.131], [0.0, 4.428, 3.131], [-4.174, 5.904, 5.218], [-8.349, 5.904, 5.218], [0.0, 5.904, 5.218], [-2.087, 7.38, 5.218], [-6.262, 7.38, 5.218], [2.087, 7.38, 5.218], [-2.103, 8.871, 7.284], [-4.185, 4.418, 7.282], [-6.251, 8.867, 7.289], [0.025, 4.436, 7.3], [-4.19, 10.366, 7.321], [-2.085, 2.965, 7.352], [-2.071, 7.216, 9.215], [-6.261, 7.356, 9.316], [-0.081, 0.111, 9.391], [0.127, 5.942, 9.382], [-4.213, 5.799, 9.45], [-2.098, 1.672, 9.562], [-1.968, 8.868, 11.077], [-4.175, 10.186, 11.286], [0.027, 4.462, 11.471], [-6.297, 8.663, 11.509], [-4.376, 4.672, 11.706], [-2.266, 3.304, 11.733], [-3.792, 10.755, 12.722], [-1.549, 1.523, 13.449], [-7.12, 6.72, 13.461], [0.62, 5.773, 13.529], [-3.028, 8.282, 13.615], [-1.586, 1.882, 15.12], [-0.77, 4.623, 15.169], [-5.442, 6.198, 15.19], [-0.039, 7.185, 15.185], [-3.483, 4.038, 15.186], [-4.561, 8.823, 15.22], [1.808, 5.093, 15.23], [-2.724, 6.762, 15.236], [1.083, 2.378, 15.232], [-7.988, 5.694, 15.254], [-1.988, 9.384, 15.248], [-3.879, 5.604, 16.157], [-1.987, 3.52, 16.142], [-0.43, 8.843, 16.163], [-4.987, 10.439, 16.184], [-5.751, 7.752, 16.215], [-1.204, 6.156, 16.206], [0.684, 3.994, 16.212], [-6.519, 5.087, 16.231], [1.449, 6.677, 16.233], [-0.055, 1.321, 16.249], [-3.098, 8.296, 16.308], [-2.369, 5.053, 17.148], [-3.094, 2.389, 17.143], [-4.996, 4.493, 17.16], [2.215, 3.443, 17.175], [-0.483, 2.912, 17.17], [0.303, 5.584, 17.188], [2.958, 6.109, 17.189], [-6.91, 6.678, 17.212], [-4.262, 7.17, 17.202], [-3.506, 9.9, 17.212], [-1.565, 7.728, 17.203], [-2.354, 5.057, 19.148], [-3.102, 2.386, 19.147], [0.308, 5.598, 19.172], [-4.254, 7.196, 19.18], [-5.002, 4.512, 19.158], [-1.581, 7.74, 19.176], [2.21, 3.452, 19.169], [-6.909, 6.681, 19.192], [-3.498, 9.904, 19.191], [-0.455, 2.918, 19.162], [2.963, 6.126, 19.179], [-2.346, 5.069, 21.158], [-3.1, 2.384, 21.16], [0.313, 5.605, 21.171], [-4.25, 7.216, 21.18], [-5.007, 4.534, 21.169], [-1.589, 7.758, 21.175], [2.204, 3.456, 21.179], [-6.905, 6.68, 21.193], [-3.487, 9.904, 21.191], [-0.446, 2.919, 21.174], [2.97, 6.142, 21.184], [-0.838, 4.505, 22.142], [-1.596, 1.821, 22.152], [1.817, 5.041, 22.153], [-2.736, 6.651, 22.141], [-3.493, 3.967, 22.137], [-0.077, 7.189, 22.141], [-4.636, 8.797, 22.156], [-5.394, 6.113, 22.156], [-1.976, 9.336, 22.154], [1.057, 2.358, 22.161], [-3.875, 11.483, 22.17], [0.666, 3.943, 23.131], [-0.093, 1.259, 23.151], [-5.027, 10.377, 23.137], [-1.227, 6.086, 23.108], [-1.988, 3.404, 23.122], [1.427, 6.623, 23.124], [-3.124, 8.229, 23.122], [-3.879, 5.544, 23.116], [-0.463, 8.769, 23.121], [-5.781, 7.694, 23.135], [-6.539, 5.011, 23.147], [-3.895, 5.534, 25.108], [-0.467, 8.782, 25.117], [-1.232, 6.108, 25.098], [-5.786, 7.705, 25.129], [-6.543, 5.04, 25.153], [-3.124, 8.256, 25.11], [0.671, 3.949, 25.129], [-0.077, 1.277, 25.164], [-5.017, 10.401, 25.13], [-1.969, 3.405, 25.12], [1.444, 6.635, 25.123]]}}, {"contact_face": "(0001)", "contact_strains_percent": [-1.5, -3.5], "area_angstrom2": 98.6, "formula": "Co45In46O94P43Pd30", "electron_barrier_eV": 0.69, "hole_barrier_eV": 0.64, "interface_energy_J_per_m2": -1.7, "rough_electron_barriers_at_the_semiconductors_upper_and_lower_faces_from_the_field_in_its_middle_eV": [1.36, 0.02], "depth_of_the_deepest_atom_whose_bonding_differs_from_the_bulks_angstrom": 4.1, "k_mesh": [4, 2, 1], "largest_force_eV_per_angstrom": 0.107, "relaxation_settled": true, "thickest_mixed_layer_angstrom": 1.5, "contact_atoms": 169, "contact_atoms_over_3.6_angstrom_from_the_semiconductors": 114, "structure_from_the_learned_potential": {"lattice_angstrom": [[-8.349, 0.0, 0.0], [-4.174, -11.807, 0.0], [-4.902, -2.745, 39.34]], "species": ["O", "O", "O", "O", "O", "O", "O", "O", "O", "O", "O", "O", "O", "O", "O", "Co", "Co", "Co", "Co", "Co", "Co", "Co", "Co", "Co", "Co", "Co", "Co", "Co", "Co", "Co", "O", "O", "O", "O", "O", "O", "O", "O", "O", "O", "O", "O", "O", "O", "O", "In", "In", "In", "P", "P", "In", "O", "O", "P", "P", "In", "In", "P", "P", "P", "P", "In", "In", "P", "In", "P", "In", "In", "In", "In", "In", "P", "P", "P", "P", "In", "In", "In", "In", "P", "P", "P", "P", "In", "In", "In", "In", "P", "P", "P", "P", "In", "In", "In", "In", "P", "P", "P", "P", "In", "In", "In", "In", "P", "P", "P", "P", "In", "In", "In", "In", "P", "P", "P", "P", "In", "P", "In", "P", "P", "In", "In", "P", "P", "In", "In", "P", "In", "O", "P", "P", "O", "In", "In", "P", "In", "In", "In", "O", "O", "O", "O", "O", "O", "O", "O", "O", "O", "O", "O", "O", "O", "O", "Co", "Co", "Co", "Co", "Co", "Co", "Co", "Co", "Co", "Co", "Co", "Co", "Co", "Co", "Co", "O", "O", "O", "O", "O", "O", "O", "O", "O", "O", "O", "O", "O", "O", "O", "Pd", "Pd", "Pd", "Pd", "Pd", "Pd", "Pd", "Pd", "Pd", "Pd", "Pd", "Pd", "Pd", "Pd", "Pd", "O", "O", "O", "O", "O", "O", "O", "O", "O", "O", "O", "O", "O", "O", "O", "Co", "Co", "Co", "Co", "Co", "Co", "Co", "Co", "Co", "Co", "Co", "Co", "Co", "Co", "Co", "O", "O", "O", "O", "O", "O", "O", "O", "O", "O", "O", "O", "O", "O", "O", "Pd", "Pd", "Pd", "Pd", "Pd", "Pd", "Pd", "Pd", "Pd", "Pd", "Pd", "Pd", "Pd", "Pd", "Pd"], "cartesian_positions_angstrom": [[-2.29, -6.035, -14.598], [-7.818, -6.032, -14.567], [-5.073, -6.008, -14.564], [-3.659, -3.621, -14.549], [-9.243, -3.59, -14.547], [-6.467, -3.639, -14.538], [-5.032, -1.277, -14.516], [-3.651, -8.396, -14.494], [-6.455, -8.394, -14.482], [-10.611, -10.702, -14.468], [-7.863, -1.264, -14.485], [-7.831, -10.72, -14.449], [-5.032, -10.721, -14.436], [-9.214, -8.374, -14.46], [-2.251, -1.237, -14.453], [-9.238, -5.229, -13.682], [-3.656, -5.229, -13.623], [-6.425, -0.508, -13.562], [-6.466, -5.235, -13.582], [-5.052, -7.601, -13.556], [-5.056, -2.878, -13.562], [-10.615, -7.582, -13.526], [-3.676, -0.51, -13.497], [-7.87, -2.866, -13.51], [-6.439, -9.919, -13.461], [-2.272, -2.852, -13.505], [-3.655, -9.915, -13.462], [-0.868, -0.525, -13.467], [-7.832, -7.593, -13.488], [-9.211, -9.938, -13.443], [-2.259, -4.489, -12.641], [-9.245, -6.746, -12.588], [-3.672, -6.775, -12.581], [-6.421, -2.099, -12.554], [-7.888, -4.49, -12.562], [-0.889, -2.103, -12.525], [-9.24, -11.592, -12.508], [-5.046, -9.136, -12.5], [-7.823, -9.153, -12.484], [-6.397, -6.772, -12.514], [-5.057, -4.503, -12.537], [-3.735, -2.087, -12.475], [-10.607, -9.112, -12.423], [-11.931, -11.528, -12.384], [-6.442, -11.507, -12.279], [-4.982, -5.994, -11.059], [-9.217, -5.277, -10.967], [-5.274, -1.403, -10.879], [-11.49, -11.504, -10.773], [-6.541, -11.24, -10.674], [-10.704, -8.972, -10.138], [-3.566, -0.191, -10.068], [-0.834, -2.075, -9.703], [-0.646, -0.54, -9.637], [-8.561, -7.437, -9.584], [-6.512, -8.934, -9.456], [-2.418, -3.492, -9.453], [-4.362, -7.495, -9.234], [-4.757, -2.528, -8.673], [-5.991, -4.108, -7.577], [-10.51, -10.216, -7.493], [-8.415, -6.122, -7.415], [-4.399, -0.108, -7.339], [-6.502, -10.32, -7.259], [-4.152, -5.85, -7.2], [-1.974, -4.525, -7.178], [-4.288, -11.576, -7.17], [-6.262, -2.952, -5.218], [-2.087, -2.952, -5.218], [-6.262, -8.855, -5.218], [-10.436, -8.855, -5.218], [-8.349, -7.38, -5.218], [-4.174, -7.38, -5.218], [-4.174, -1.476, -5.218], [-8.349, -1.476, -5.218], [-4.174, 0.0, -3.131], [0.0, 0.0, -3.131], [-4.174, -5.904, -3.131], [-8.349, -5.904, -3.131], [-6.262, -4.428, -3.131], [-2.087, -4.428, -3.131], [-6.262, -10.331, -3.131], [-10.436, -10.331, -3.131], [-6.262, -8.855, -1.044], [-10.436, -8.855, -1.044], [-2.087, -2.952, -1.044], [-6.262, -2.952, -1.044], [-4.174, -1.476, -1.044], [-8.349, -1.476, -1.044], [-4.174, -7.38, -1.044], [-8.349, -7.38, -1.044], [-4.174, -5.904, 1.044], [-8.349, -5.904, 1.044], [0.0, 0.0, 1.044], [-4.174, 0.0, 1.044], [-6.262, -10.331, 1.044], [-10.436, -10.331, 1.044], [-2.087, -4.428, 1.044], [-6.262, -4.428, 1.044], [-2.087, -2.952, 3.131], [-6.262, -2.952, 3.131], [-10.436, -8.855, 3.131], [-6.262, -8.855, 3.131], [-4.174, -7.38, 3.131], [-8.349, -7.38, 3.131], [-8.349, -1.476, 3.131], [-4.174, -1.476, 3.131], [0.0, 0.0, 5.218], [-4.174, 0.0, 5.218], [-8.349, -5.904, 5.218], [-4.174, -5.904, 5.218], [-2.087, -4.428, 5.218], [-6.262, -4.428, 5.218], [-10.436, -10.331, 5.218], [-6.262, -10.331, 5.218], [-10.522, -8.647, 7.181], [-8.268, -7.441, 7.204], [-6.114, -8.809, 7.231], [-4.223, -1.538, 7.253], [-8.395, -1.451, 7.267], [-2.118, -2.993, 7.358], [-6.344, -2.992, 7.381], [-4.195, -7.174, 7.462], [-10.306, -10.156, 9.238], [-12.446, -11.611, 9.258], [-4.135, -0.033, 9.305], [-6.283, -10.351, 9.328], [-7.878, -6.375, 9.489], [-9.881, -5.68, 9.677], [-6.586, -4.154, 9.678], [-2.098, -4.195, 9.701], [-7.694, -1.266, 10.546], [-4.367, -4.65, 10.94], [-6.724, -8.513, 11.08], [-4.375, -7.214, 11.115], [-8.6, -3.059, 11.143], [-10.495, -8.527, 11.139], [-5.685, -1.324, 11.202], [-8.538, -4.703, 12.815], [-4.377, -7.148, 12.822], [-9.956, -7.185, 12.827], [-1.539, -2.404, 12.862], [-5.715, -4.768, 12.863], [-4.428, -2.404, 12.885], [-3.032, -4.755, 12.86], [-7.146, -2.41, 12.891], [-8.558, -9.468, 12.882], [-5.812, -9.458, 12.88], [-7.136, -7.158, 12.878], [-3.0, -0.036, 12.896], [-11.32, -9.49, 12.907], [-5.785, -0.07, 12.94], [-0.212, -0.038, 12.949], [-8.55, -6.351, 13.798], [-2.988, -1.615, 13.835], [-5.791, -11.078, 13.851], [-8.544, -11.077, 13.868], [-1.593, -3.981, 13.85], [-2.977, -6.349, 13.849], [-7.146, -3.996, 13.866], [-5.775, -6.349, 13.865], [-11.355, -11.083, 13.897], [-8.55, -1.606, 13.903], [-4.389, -8.725, 13.885], [-4.379, -3.985, 13.91], [-7.178, -8.705, 13.927], [-9.937, -8.717, 13.932], [-5.772, -1.636, 13.98], [-9.946, -5.585, 14.806], [-7.164, -5.59, 14.82], [-1.61, -0.848, 14.855], [-8.545, -3.236, 14.861], [-4.355, -0.854, 14.88], [-2.973, -3.206, 14.862], [-4.392, -10.278, 14.865], [-4.363, -5.583, 14.858], [-2.998, -7.929, 14.864], [-7.181, -10.295, 14.875], [-8.561, -7.893, 14.868], [-5.766, -7.93, 14.871], [-9.94, -10.3, 14.893], [-7.172, -0.837, 14.919], [-5.773, -3.238, 14.913], [-7.159, -5.579, 16.838], [-9.947, -5.576, 16.827], [-8.557, -7.922, 16.856], [-4.372, -5.575, 16.855], [-2.993, -7.935, 16.855], [-9.943, -10.303, 16.874], [-5.767, -7.936, 16.858], [-4.383, -10.293, 16.863], [-7.168, -0.848, 16.9], [-7.171, -10.302, 16.863], [-1.599, -0.851, 16.862], [-8.55, -3.221, 16.861], [-4.369, -0.857, 16.88], [-2.979, -3.209, 16.859], [-5.772, -3.218, 16.895], [-7.164, -5.564, 18.843], [-9.95, -5.565, 18.836], [-8.56, -7.942, 18.844], [-4.386, -5.565, 18.851], [-2.992, -7.942, 18.845], [-9.951, -10.312, 18.869], [-5.774, -7.941, 18.844], [-4.382, -10.311, 18.861], [-7.166, -0.856, 18.894], [-7.167, -10.308, 18.86], [-1.598, -0.85, 18.871], [-8.554, -3.201, 18.868], [-4.385, -0.854, 18.882], [-2.994, -3.202, 18.866], [-5.776, -3.202, 18.889], [-5.777, -4.796, 19.849], [-8.559, -4.795, 19.836], [-7.168, -7.158, 19.82], [-2.993, -4.795, 19.837], [-9.951, -7.157, 19.822], [-8.56, -9.524, 19.835], [-4.385, -7.159, 19.826], [-11.343, -9.525, 19.839], [-5.776, -0.079, 19.872], [-5.776, -9.525, 19.834], [-0.212, -0.077, 19.868], [-7.169, -2.436, 19.878], [-2.992, -0.077, 19.862], [-1.601, -2.434, 19.859], [-4.384, -2.435, 19.872], [-4.38, -4.028, 20.843], [-7.171, -4.03, 20.85], [-5.777, -6.39, 20.81], [-1.601, -4.026, 20.828], [-8.56, -6.384, 20.804], [-7.167, -8.739, 20.797], [-2.992, -6.384, 20.809], [-9.95, -8.738, 20.808], [-8.556, -11.099, 20.843], [-4.386, -8.74, 20.807], [-11.342, -11.1, 20.85], [-5.774, -1.661, 20.873], [-5.778, -11.099, 20.848], [-8.563, -1.66, 20.864], [-2.989, -1.66, 20.856], [-8.559, -6.378, 22.799], [-3.001, -6.382, 22.807], [-9.958, -8.747, 22.793], [-5.783, -6.368, 22.8], [-4.378, -8.755, 22.793], [-11.345, -11.123, 22.847], [-7.176, -8.756, 22.773], [-5.77, -11.111, 22.855], [-8.56, -1.66, 22.871], [-8.555, -11.122, 22.839], [-2.986, -1.656, 22.86], [-1.593, -4.02, 22.818], [-5.767, -1.659, 22.881], [-4.394, -4.016, 22.84], [-7.16, -4.007, 22.856]]}, "structure_relaxed_in_r2scan": {"lattice_angstrom": [[-8.349, 0.0, 0.0], [-4.174, -11.807, 0.0], [-4.892, -2.737, 39.392]], "species": ["O", "O", "O", "O", "O", "O", "O", "O", "O", "O", "O", "O", "O", "O", "O", "Co", "Co", "Co", "Co", "Co", "Co", "Co", "Co", "Co", "Co", "Co", "Co", "Co", "Co", "Co", "O", "O", "O", "O", "O", "O", "O", "O", "O", "O", "O", "O", "O", "O", "O", "In", "In", "In", "P", "P", "In", "O", "O", "P", "P", "In", "In", "P", "P", "P", "P", "In", "In", "P", "In", "P", "In", "In", "In", "In", "In", "P", "P", "P", "P", "In", "In", "In", "In", "P", "P", "P", "P", "In", "In", "In", "In", "P", "P", "P", "P", "In", "In", "In", "In", "P", "P", "P", "P", "In", "In", "In", "In", "P", "P", "P", "P", "In", "In", "In", "In", "P", "P", "P", "P", "In", "P", "In", "P", "P", "In", "In", "P", "P", "In", "In", "P", "In", "O", "P", "P", "O", "In", "In", "P", "In", "In", "In", "O", "O", "O", "O", "O", "O", "O", "O", "O", "O", "O", "O", "O", "O", "O", "Co", "Co", "Co", "Co", "Co", "Co", "Co", "Co", "Co", "Co", "Co", "Co", "Co", "Co", "Co", "O", "O", "O", "O", "O", "O", "O", "O", "O", "O", "O", "O", "O", "O", "O", "Pd", "Pd", "Pd", "Pd", "Pd", "Pd", "Pd", "Pd", "Pd", "Pd", "Pd", "Pd", "Pd", "Pd", "Pd", "O", "O", "O", "O", "O", "O", "O", "O", "O", "O", "O", "O", "O", "O", "O", "Co", "Co", "Co", "Co", "Co", "Co", "Co", "Co", "Co", "Co", "Co", "Co", "Co", "Co", "Co", "O", "O", "O", "O", "O", "O", "O", "O", "O", "O", "O", "O", "O", "O", "O", "Pd", "Pd", "Pd", "Pd", "Pd", "Pd", "Pd", "Pd", "Pd", "Pd", "Pd", "Pd", "Pd", "Pd", "Pd"], "cartesian_positions_angstrom": [[-2.291, -6.024, -14.608], [-7.822, -6.022, -14.581], [-5.074, -5.998, -14.58], [-3.664, -3.616, -14.558], [-9.246, -3.587, -14.564], [-6.466, -3.631, -14.552], [-5.036, -1.275, -14.533], [-3.656, -8.387, -14.514], [-6.458, -8.39, -14.503], [-10.616, -10.699, -14.479], [-7.866, -1.261, -14.503], [-7.835, -10.718, -14.464], [-5.036, -10.719, -14.446], [-9.219, -8.37, -14.48], [-2.259, -1.236, -14.474], [-9.241, -5.219, -13.688], [-3.657, -5.22, -13.632], [-6.428, -0.503, -13.57], [-6.465, -5.225, -13.595], [-5.055, -7.594, -13.575], [-5.059, -2.869, -13.571], [-10.618, -7.574, -13.541], [-3.681, -0.505, -13.511], [-7.871, -2.857, -13.529], [-6.441, -9.909, -13.474], [-2.272, -2.845, -13.527], [-3.66, -9.904, -13.474], [-0.873, -0.524, -13.481], [-7.836, -7.588, -13.511], [-9.21, -9.931, -13.46], [-2.264, -4.481, -12.632], [-9.248, -6.739, -12.593], [-3.68, -6.766, -12.581], [-6.421, -2.09, -12.553], [-7.887, -4.481, -12.561], [-0.891, -2.098, -12.532], [-9.244, -11.592, -12.513], [-5.049, -9.122, -12.503], [-7.828, -9.146, -12.488], [-6.403, -6.764, -12.529], [-5.06, -4.499, -12.534], [-3.74, -2.079, -12.483], [-10.607, -9.111, -12.427], [-11.941, -11.528, -12.399], [-6.443, -11.499, -12.265], [-5.004, -6.026, -11.069], [-9.224, -5.256, -10.977], [-5.271, -1.377, -10.879], [-11.526, -11.505, -10.779], [-6.511, -11.275, -10.666], [-10.697, -8.963, -10.135], [-3.585, -0.161, -10.089], [-0.829, -2.096, -9.639], [-0.633, -0.566, -9.65], [-8.53, -7.445, -9.626], [-6.479, -8.952, -9.483], [-2.419, -3.517, -9.432], [-4.351, -7.499, -9.222], [-4.772, -2.559, -8.694], [-6.013, -4.097, -7.618], [-10.494, -10.208, -7.514], [-8.52, -6.21, -7.426], [-4.398, -0.109, -7.332], [-6.501, -10.33, -7.27], [-4.177, -5.842, -7.191], [-1.993, -4.538, -7.157], [-4.272, -11.574, -7.176], [-6.262, -2.952, -5.218], [-2.087, -2.952, -5.218], [-6.262, -8.855, -5.218], [-10.436, -8.855, -5.218], [-8.349, -7.38, -5.218], [-4.174, -7.38, -5.218], [-4.174, -1.476, -5.218], [-8.349, -1.476, -5.218], [-4.174, 0.0, -3.131], [0.0, 0.0, -3.131], [-4.174, -5.904, -3.131], [-8.349, -5.904, -3.131], [-6.262, -4.428, -3.131], [-2.087, -4.428, -3.131], [-6.262, -10.331, -3.131], [-10.436, -10.331, -3.131], [-6.262, -8.855, -1.044], [-10.436, -8.855, -1.044], [-2.087, -2.952, -1.044], [-6.262, -2.952, -1.044], [-4.174, -1.476, -1.044], [-8.349, -1.476, -1.044], [-4.174, -7.38, -1.044], [-8.349, -7.38, -1.044], [-4.174, -5.904, 1.044], [-8.349, -5.904, 1.044], [0.0, 0.0, 1.044], [-4.174, 0.0, 1.044], [-6.262, -10.331, 1.044], [-10.436, -10.331, 1.044], [-2.087, -4.428, 1.044], [-6.262, -4.428, 1.044], [-2.087, -2.952, 3.131], [-6.262, -2.952, 3.131], [-10.436, -8.855, 3.131], [-6.262, -8.855, 3.131], [-4.174, -7.38, 3.131], [-8.349, -7.38, 3.131], [-8.349, -1.476, 3.131], [-4.174, -1.476, 3.131], [0.0, 0.0, 5.218], [-4.174, 0.0, 5.218], [-8.349, -5.904, 5.218], [-4.174, -5.904, 5.218], [-2.087, -4.428, 5.218], [-6.262, -4.428, 5.218], [-10.436, -10.331, 5.218], [-6.262, -10.331, 5.218], [-10.534, -8.64, 7.178], [-8.269, -7.454, 7.193], [-6.102, -8.802, 7.226], [-4.22, -1.544, 7.241], [-8.401, -1.446, 7.273], [-2.116, -2.996, 7.356], [-6.346, -2.985, 7.372], [-4.197, -7.151, 7.471], [-10.316, -10.158, 9.226], [-12.452, -11.596, 9.266], [-4.152, -0.038, 9.288], [-6.3, -10.349, 9.321], [-7.851, -6.316, 9.435], [-9.888, -5.694, 9.623], [-6.565, -4.112, 9.694], [-2.091, -4.2, 9.688], [-7.714, -1.25, 10.566], [-4.346, -4.68, 10.886], [-6.671, -8.498, 11.056], [-4.364, -7.215, 11.108], [-8.625, -3.045, 11.118], [-10.499, -8.501, 11.102], [-5.695, -1.37, 11.167], [-8.541, -4.708, 12.819], [-4.379, -7.15, 12.836], [-9.956, -7.185, 12.829], [-1.538, -2.406, 12.858], [-5.722, -4.77, 12.87], [-4.426, -2.409, 12.877], [-3.03, -4.76, 12.856], [-7.154, -2.418, 12.895], [-8.556, -9.475, 12.869], [-5.806, -9.471, 12.878], [-7.139, -7.167, 12.869], [-2.996, -0.047, 12.883], [-11.32, -9.493, 12.886], [-5.782, -0.082, 12.916], [-0.214, -0.046, 12.932], [-8.551, -6.352, 13.808], [-2.989, -1.617, 13.844], [-5.786, -11.091, 13.865], [-8.539, -11.084, 13.868], [-1.591, -3.984, 13.856], [-2.973, -6.349, 13.853], [-7.151, -4.0, 13.873], [-5.777, -6.35, 13.869], [-11.356, -11.092, 13.892], [-8.551, -1.61, 13.908], [-4.386, -8.733, 13.884], [-4.378, -3.991, 13.909], [-7.178, -8.716, 13.92], [-9.935, -8.726, 13.919], [-5.771, -1.64, 13.967], [-9.939, -5.584, 14.817], [-7.17, -5.593, 14.832], [-1.609, -0.855, 14.867], [-8.547, -3.239, 14.866], [-4.36, -0.859, 14.881], [-2.974, -3.211, 14.863], [-4.386, -10.288, 14.87], [-4.365, -5.591, 14.859], [-2.994, -7.936, 14.861], [-7.182, -10.301, 14.877], [-8.561, -7.904, 14.863], [-5.766, -7.937, 14.868], [-9.938, -10.306, 14.882], [-7.169, -0.845, 14.914], [-5.774, -3.238, 14.907], [-7.163, -5.579, 16.844], [-9.947, -5.577, 16.833], [-8.559, -7.923, 16.854], [-4.375, -5.576, 16.856], [-2.993, -7.937, 16.854], [-9.944, -10.302, 16.868], [-5.769, -7.938, 16.857], [-4.382, -10.294, 16.865], [-7.169, -0.848, 16.897], [-7.175, -10.302, 16.865], [-1.602, -0.852, 16.868], [-8.552, -3.222, 16.863], [-4.373, -0.858, 16.878], [-2.982, -3.211, 16.86], [-5.774, -3.219, 16.891], [-7.162, -5.563, 18.858], [-9.948, -5.565, 18.85], [-8.558, -7.939, 18.855], [-4.384, -5.565, 18.864], [-2.991, -7.94, 18.858], [-9.95, -10.31, 18.878], [-5.773, -7.94, 18.859], [-4.381, -10.309, 18.876], [-7.165, -0.854, 18.904], [-7.165, -10.308, 18.874], [-1.597, -0.851, 18.887], [-8.553, -3.201, 18.882], [-4.383, -0.854, 18.893], [-2.991, -3.202, 18.879], [-5.774, -3.202, 18.897], [-5.774, -4.794, 19.863], [-8.556, -4.793, 19.853], [-7.166, -7.156, 19.838], [-2.99, -4.793, 19.853], [-9.949, -7.156, 19.839], [-8.557, -9.523, 19.85], [-4.382, -7.157, 19.843], [-11.34, -9.523, 19.854], [-5.773, -0.077, 19.884], [-5.773, -9.523, 19.852], [-0.208, -0.076, 19.882], [-7.166, -2.434, 19.89], [-2.989, -0.076, 19.877], [-1.598, -2.432, 19.876], [-4.381, -2.434, 19.884], [-4.378, -4.025, 20.86], [-7.169, -4.027, 20.866], [-5.775, -6.386, 20.83], [-1.599, -4.025, 20.848], [-8.558, -6.382, 20.827], [-7.166, -8.738, 20.819], [-2.99, -6.382, 20.83], [-9.948, -8.738, 20.827], [-8.555, -11.099, 20.86], [-4.383, -8.739, 20.828], [-11.34, -11.1, 20.866], [-5.772, -1.66, 20.889], [-5.775, -11.099, 20.865], [-8.559, -1.66, 20.882], [-2.988, -1.659, 20.876], [-8.56, -6.369, 22.831], [-2.999, -6.374, 22.836], [-9.956, -8.737, 22.823], [-5.781, -6.357, 22.829], [-4.375, -8.744, 22.823], [-11.343, -11.116, 22.873], [-7.175, -8.748, 22.806], [-5.769, -11.103, 22.881], [-8.559, -1.653, 22.9], [-8.553, -11.114, 22.865], [-2.986, -1.65, 22.892], [-1.592, -4.013, 22.85], [-5.764, -1.652, 22.91], [-4.393, -4.009, 22.869], [-7.16, -4.0, 22.882]]}}], "notes_on_the_results": {"notes": ["at electron barriers under 0.09 eV the Fermi level is inside r²SCAN's own conduction band, whose electrons may hold the barrier up", "at hole barriers under 0.21 eV the Fermi level is inside r²SCAN's own valence band, whose holes may hold the barrier up", "in 2 of its 3 cells the two crystals have mixed, so the interface isn't abrupt: the barrier there is that of the mixed layer found, and not of the contact's own crystal and face, and the interface energy includes the heat of that reaction, as far as this thin cell and short search let it go", "the search could add or remove atoms at the chemical potentials given, as if from a reservoir, and the interface energy includes what that gained; had the two crystals been their only source, with pure elements left over, the same cells would give 0.61 J/m², or less if those elements reacted in turn"]}, "run_times": ["structure search with the learned potential PET-MAD, 3 runs (200 to 258 atoms): 923 to 1,327 s each on 16 vCPUs (AMD EPYC, Intel Xeon).", "r²SCAN relaxation in our DFT code, 3 runs (200 to 258 atoms): 235 to 971 s each on 16 vCPUs (AMD EPYC).", "r²SCAN single point in our DFT code (201 atoms): 1,271 s on 60 vCPUs (AMD EPYC).", "r²SCAN single point in our DFT code, 2 runs (200 to 258 atoms): 206 to 225 s each on 60 vCPUs (Intel Xeon)."]}